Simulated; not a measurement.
{"formula": "RbK3(SO4)2", "space_group": "P-3m1", "property": "orbital make-up of the electronic states", "method": {"name": "r²SCAN, with Löwdin's projections of the states", "program": "our DFT code", "known_error": "In our tests on 61 crystals, our DFT code and VASP agreed within 0.05 eV on a centre and 1 point on a share nine times in ten, but another choice of orbitals often changes a share by 10 to 60% of itself, and typically moves a centre by 0.1 eV, or by 0.3 for an early metal's d and 0.7 for a metal's p."}, "notes": ["Our DFT code projects the states on free atoms' orbitals, made orthogonal by Löwdin's method, and our own script averages over energy, so counts and shares are approximate.", "A shell's centre is the mean energy of the middle 80% of its filled states, over all its element's atoms, and its marks are the means around their 10% and 90% points. Its count includes its share of the bonds, so a formally empty shell has one too.", "What a shell has below the lowest energy that is counted, as in the 2s bands of N, O and F, is left out, so its count can be short.", "Energies are from the valence-band top, and states are counted down to −12 eV, or −17 for Rb 4p and K 3p. A shell may have gaps between its marks, so its centre is a mean and needn't be a level. Weight in a distant band can pull a mark far out, and the centre too.", "The shares of the highest filled and the lowest empty state are means over any states that are degenerate with them. Those within 0.3 eV can differ, since a flatter band nearby can outweigh that state.", "These states are calculated without spin–orbit coupling, which would split Rb 4p.", "The remaining notes are on the crystal's structure and ground state.", "The gap in r²SCAN is typically 20 to 30% too narrow, by our tests."], "caution": "Some of these results are doubtful; see the notes after them.", "values": {"filled_shells": {"Rb 4p": {"electrons_per_atom": 6.0, "centre_eV": -8.81, "lower_mark_eV": -9.2, "upper_mark_eV": -7.3}, "K 3p": {"electrons_per_atom": 6.0, "centre_eV": -11.57, "lower_mark_eV": -11.8, "upper_mark_eV": -11.3}, "S 3p": {"electrons_per_atom": 1.2, "centre_eV": -5.62, "lower_mark_eV": -5.9, "upper_mark_eV": -4.4}, "O 2p": {"electrons_per_atom": 5.0, "centre_eV": -2.41, "lower_mark_eV": -6.2, "upper_mark_eV": -0.2}}, "shares_within_0.3_eV_of_the_valence_band_top_percent": {"O 2p": 99, "the rest": 1}, "shares_within_0.3_eV_of_the_conduction_band_bottom_percent": {"O 2p": 2, "the rest": 98}, "shares_of_the_highest_filled_state_percent": {"O 2p": 99, "the rest": 1}, "shares_of_the_lowest_empty_state_percent": {"O 2p": 1, "the rest": 99}}, "structure": {"cell": {"a": 5.783, "c": 8.406}, "sites": [["Rb", "1a", 0, 0, 0], ["K", "1b", 0, 0, 0.5], ["K", "2d", "1/3", "2/3", 0.2298], ["S", "2d", "1/3", "2/3", 0.7041], ["O", "2d", "1/3", "2/3", 0.5294], ["O", "6i", 0.1936, 0.8064, 0.765]], "relaxed_in": "r²SCAN", "starting_structure": "a calculated one, made by putting other elements into a structure from the Materials Project or the Crystallography Open Database and relaxing it with the learned potential PET-OMat"}, "ground_state": {"method": "r²SCAN", "program": "our DFT code", "energy_above_hull_meV_per_atom": 49, "magnetic_order": "none"}, "notes_on_the_results": {"notes": ["The highest energy at which Rb 4p holds most of the states is −8.85 eV, and the next band begins 0.35 eV above that. The highest energy at which K 3p holds most of the states is −11.25 eV, and the next band begins 1.75 eV above that.", "The rest of the states lies in shells that aren't named, such as most elements' outer s, or in no orbital, as between the atoms. At the conduction-band bottom it is so large that the named shells are a poor description. Most metals' empty p shells aren't projected on, so their neighbours' counts and shares take in part of that weight."]}, "run_times": {"this_property": ["Our DFT code, r²SCAN single point with density of states (14 atoms, 75 k-points, 847-point k-mesh for the density of states): 15 s on 16 vCPUs (Intel Xeon)."]}}